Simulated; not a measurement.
{"formula": "Rb3Tl2I5", "space_group": "C2/m", "property": "point defect", "of": {"defect": "Rb on Tl's site"}, "method": {"name": "DD-RSH-CAM supercell at one k-point, with the atoms held where r²SCAN+rVV10 left them after a search in PBEsol, and corrected for its size", "program": "VASP 6.6.1, with our DFT code for the band gap and the permittivities, and pydefect 0.10.1 for the correction"}, "notes": ["Charges from +2 to −2 were calculated, in a supercell of 50 atoms whose images lie 12.4 Å apart. There, at one mean-value k-point, away from Γ, VASP relaxed 16 defect structures with PBEsol, and then, with r²SCAN+rVV10, the best at each charge that the defect held. A relaxation stops, often at its first step in the second functional, once it is predicted to gain under 4 meV more in the first or 8 meV in the second, and that gain is counted. One that runs out of steps may have up to 50 meV left. The size correction (after Kumagai and Oba) uses a static permittivity of 6.9 to 8.9 by axis.", "An electron that might trap itself beside it wasn't sought. Only the nearest neighbours are listed, so longer bonds may be left out.", "The remaining notes are on the crystal's structure and ground state.", "Without spin–orbit coupling, the gap in r²SCAN+rVV10 of a halide of Tl or Pb is typically about 10% too narrow.", "With spin–orbit coupling a gap in r²SCAN+rVV10 is usually too narrow, so it needn't be nearer the real one than the gap without."], "caution": "Some of these results are doubtful; see the notes after them.", "values": {"host_band_gap_eV": 4.81, "stable_charges": null, "transition_levels": [{"charges": "+1/0", "above_valence_band_eV": null, "below_conduction_band_eV": null}]}, "structure": {"cell": {"a": 16.777, "b": 5.072, "c": 12.377, "beta": 119.38}, "sites": [["Rb", "2a", 0, 0, 0], ["Rb", "4i", 0.2038, 0, 0.7958], ["Tl", "4i", 0.4021, 0, 0.5961], ["I", "2c", 0, 0, 0.5], ["I", "4i", 0.1962, 0, 0.3111], ["I", "4i", 0.402, 0, 0.1075]], "relaxed_in": "r²SCAN+rVV10", "starting_structure": "a calculated one from the Alexandria database"}, "ground_state": {"method": "r²SCAN+rVV10", "program": "our DFT code", "energy_above_hull_meV_per_atom": 13, "magnetic_order": "none"}, "notes_on_the_results": {"notes": ["VASP then ran DD-RSH-CAM on three of the defect's structures and on the perfect cell, with the atoms held. Those are the states that were stable in r²SCAN or might become so, and the hybrid hasn't tested any other charge. The valence-band top is the perfect cell's highest level, moved by r²SCAN's step from its k-point to the true top, and the gap of 4.8 eV is DD-RSH-CAM's by our DFT code. These values leave out spin–orbit coupling, which narrows the ground state's gap by 0.44 eV. DD-RSH-CAM's share of exact exchange falls from 100% at short range to 28% at long range, which is the inverse of the crystal's electronic permittivity, and is half way between at 0.4 Å.", "The study in r²SCAN has these doubts. A hole traps itself beside it by 0.45 eV, and in the perfect crystal by 0.43 eV, so the defect hardly binds it, and the energy and levels at a charge of +1 aren't counted. The hybrid ran only on its structures, so a level beside a charge of +1 isn't settled here either.", "As the Fermi level rises through the gap, the defect's charge seems to go from +1 to 0. (+1/0) isn't settled, and came out 0.57 eV above the valence-band top and 4.24 eV below the conduction-band bottom. No negative state was found to be stable in the gap.", "Counting from the valence-band top, the study from r²SCAN+rVV10's energies, in HSE06's gap of 3.8 eV, has (+1/0) at 0.45 eV. That puts (+1/0) 3.36 eV below HSE06's conduction-band bottom. That study's energy at a charge of +1 isn't plain r²SCAN's, whose self-interaction tends to spread a carrier. The trapped hole's energy is taken from its orbital, as calculated in the same structure without that carrier. Not all of that study's levels are settled.", "At a charge of 0, it has 6 I at 3.62 to 3.65 Å, where Tl had 6 I at 3.52 Å. At a charge of +1, with one unpaired electron and 37% of the atoms' spin on one Tl, it has 6 I at 3.58 to 3.65 Å, where Tl had 6 I at 3.52 Å.", "With self-interaction taken out, the study in r²SCAN traps a hole 0.45 eV from the valence-band top, at a charge of +1. Methods can differ by half an eV or more on such a carrier, even on one structure."], "on_the_method": {"known_error": "This sort of defect wasn't checked systematically, but donors' levels deeper than 0.1 eV were 0.4 eV from measured ones on average, and anion vacancies' 0.2 eV."}}, "run_times": {"this_property": ["Our DFT code, r²SCAN DFPT permittivity and Born charges with their ground state (10 atoms, 20 k-points, further k-points of its own for the field's response): 24 s on 16 vCPUs (Intel Xeon).", "Our DFT code, RPA@r²SCAN dielectric matrix at one q-point with its ground state (10 atoms, 3 k-points, 1,914 empty bands, 150 eV screening cutoff): 36 s on 16 vCPUs (AMD EPYC).", "Our DFT code, DD-RSH-CAM single point (10 atoms, 16 k-points): 50 s on 16 vCPUs (AMD EPYC).", "Our DFT code, DD-RSH-CAM's screened stand-in single point with band energies (10 atoms, 16 k-points, bands at 4 k-points): 2.9 min on 16 vCPUs (Intel Xeon).", "Our DFT code, r²SCAN single point, 2 runs (10 atoms): 10 s (20 k-points) and 22 s (108 k-points) on 4 vCPUs (Intel Xeon).", "Our DFT code, r²SCAN single point with band energies (10 atoms, 20 k-points, bands at 62 k-points): 12 s on 16 vCPUs (Intel Xeon).", "Our DFT code, r²SCAN single point with band energies, 2 runs (10 atoms): 16 s (54 k-points, bands at 4 k-points) and 44 s (20 k-points, bands at 44 k-points) on 4 vCPUs (Intel Xeon).", "Our DFT code, HSE06 single point with band energies (10 atoms, 16 k-points, bands at 4 k-points): 77 s on 16 vCPUs (AMD EPYC).", "Our DFT code, r²SCAN DFPT Γ-point phonons, permittivity and Born charges with their ground state (10 atoms, 20 k-points, further k-points of its own for the field's response): 71 s on 16 vCPUs (Intel Xeon).", "pydefect, finite-size charge corrections, 21 runs: 1 to 5 s each on 4 vCPUs, summing to 55 s.", "Its runs, timed or not, include those on the perfect crystal, and the semilocal search for the defect's structures."]}}